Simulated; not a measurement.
{"formula": "MoRu3", "space_group": "P6_3/mmc", "property": "orbital make-up of the electronic states", "method": {"name": "r²SCAN, with Löwdin's projections of the states", "program": "our DFT code", "known_error": "In our tests on 61 crystals, our DFT code and VASP agreed within 0.05 eV on a centre and 1 point on a share nine times in ten, but another choice of orbitals often changes a share by 10 to 60% of itself, and typically moves a centre by 0.1 eV, or by 0.3 for an early metal's d and 0.7 for a metal's p."}, "notes": ["Our DFT code projects the states on free atoms' orbitals, made orthogonal by Löwdin's method, and our own script averages over energy, so counts and shares are approximate.", "A shell's centre is the mean energy of the middle 80% of its filled states, over all its element's atoms, and its marks are the means around their 10% and 90% points. Its count includes its share of the bonds, so a formally empty shell has one too.", "Energies are from the Fermi level, and states are counted down to −12 eV, or −17 for Mo 4d. A shell may have gaps between its marks, so its centre is a mean and needn't be a level. Weight in a distant band can pull a mark far out, and the centre too.", "Densities of states are of both spins, and are converged to about 5%, except beside narrow peaks and in dips. Those at the Fermi level are averaged over about 0.1 eV, so beside a steep edge they take in its tail.", "The rest of the states lies in shells that aren't named, such as most elements' outer s, or in no orbital, as between the atoms. Most metals' empty p shells aren't projected on, so their neighbours' counts and shares take in part of that weight."], "values": {"filled_shells": {"Mo 4d": {"electrons_per_atom": 5.1, "centre_eV": -2.76, "lower_mark_eV": -5.3, "upper_mark_eV": -0.5}, "Ru 4d": {"electrons_per_atom": 7.2, "centre_eV": -2.85, "lower_mark_eV": -5.2, "upper_mark_eV": -0.7}}, "states_at_the_fermi_level_per_eV_per_atom": 0.98, "mean_states_per_eV_per_atom_in_ranges_from_the_fermi_level": {"−1.5 to 0 eV": 1.25, "−0.3 to 0 eV": 1.15, "0 to 0.3 eV": 0.77, "0 to 1.5 eV": 0.64}, "shares_at_the_fermi_level_percent": {"Ru 4d": 74, "Mo 4d": 16, "the rest": 10}, "states_at_the_fermi_level_per_eV_per_atom_of_its_element": {"Mo 4d": 0.62, "Ru 4d": 0.97}}, "structure": {"cell": {"a": 5.462, "c": 4.325}, "sites": [["Mo", "2c", "1/3", "2/3", 0.25], ["Ru", "6h", 0.8333, 0.6666, 0.25]], "relaxed_in": "r²SCAN", "starting_structure": "a calculated one from the Materials Project"}, "ground_state": {"method": "r²SCAN", "program": "our DFT code", "energy_above_hull_meV_per_atom": 0, "magnetic_order": "none"}, "notes_on_the_results": {"notes": ["Within 1.5 eV of the Fermi level the density of states, per eV and atom and averaged over about 0.1 eV, is highest (1.63) at the lower end of that range. Within 1.5 eV of the Fermi level it is lowest (0.47) at +0.55 eV."]}, "run_times": {"this_property": ["Our DFT code, r²SCAN single point with density of states (8 atoms, 8×8×8 k-mesh, 2,940-point k-mesh for the density of states): 37 s on 4 vCPUs (AMD EPYC)."]}}